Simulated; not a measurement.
{"formula": "LaNiCu2", "space_group": "R3m", "property": "orbital make-up of the electronic states", "method": {"name": "r²SCAN, with Löwdin's projections of the states", "program": "our DFT code", "known_error": "In our tests on 61 crystals, our DFT code and VASP agreed within 0.05 eV on a centre and 1 point on a share nine times in ten, but another choice of orbitals often changes a share by 10 to 60% of itself, and typically moves a centre by 0.1 eV, or by 0.3 for an early metal's d and 0.7 for a metal's p."}, "notes": ["Our DFT code projects the states on free atoms' orbitals, made orthogonal by Löwdin's method, and our own script averages over energy, so counts and shares are approximate.", "A shell's centre is the mean energy of the middle 80% of its filled states, over all its element's atoms, and its marks are the means around their 10% and 90% points. Its count includes its share of the bonds, so a formally empty shell has one too.", "Energies are from the Fermi level, and states are counted down to −12 eV, or −17 for La 5d. A shell may have gaps between its marks, so its centre is a mean and needn't be a level. Weight in a distant band can pull a mark far out, and the centre too.", "Densities of states are of both spins, and are converged to about 5%, except beside narrow peaks and in dips. Those at the Fermi level are averaged over about 0.1 eV, so beside a steep edge they take in its tail.", "The rest of the states lies in shells that aren't named, such as most elements' outer s, or in no orbital, as between the atoms. Most metals' empty p shells aren't projected on, so their neighbours' counts and shares take in part of that weight.", "The d shell of La is wide enough to take in part of the neighbours' states, so its weight in the filled states and at the Fermi level can be too high.", "The f shell of La is empty in the free atom, so its count is mixed in from other states, and its weight in the filled states and at the Fermi level depends much on the projection."], "structure": {"cell": {"a": 4.15, "c": 14.43}, "sites": [["La", "3a", 0, 0, 0], ["Ni", "3a", 0, 0, 0.1973], ["Cu", "3a", 0, 0, 0.5062], ["Cu", "3a", 0, 0, 0.8034]], "relaxed_in": "r²SCAN", "starting_structure": "a calculated one from the Alexandria database"}, "values": {"filled_shells": {"La 5d": {"electrons_per_atom": 2.4, "centre_eV": -2.38, "lower_mark_eV": -5.0, "upper_mark_eV": -0.3}, "La 4f": {"electrons_per_atom": 0.2, "centre_eV": -2.06, "lower_mark_eV": -4.0, "upper_mark_eV": -0.4}, "Ni 3d": {"electrons_per_atom": 8.9, "centre_eV": -1.69, "lower_mark_eV": -3.3, "upper_mark_eV": -0.8}, "Cu 3d": {"electrons_per_atom": 9.7, "centre_eV": -3.21, "lower_mark_eV": -4.2, "upper_mark_eV": -2.0}}, "states_at_the_fermi_level_per_eV_per_atom": 0.5, "mean_states_per_eV_per_atom_in_ranges_from_the_fermi_level": {"−1.5 to 0 eV": 1.08, "−0.3 to 0 eV": 0.5, "0 to 0.3 eV": 0.54, "0 to 1.5 eV": 0.73}, "shares_at_the_fermi_level_percent": {"La 5d": 32, "Ni 3d": 24, "Cu 3d": 12, "La 4f": 3, "the rest": 29}, "states_at_the_fermi_level_per_eV_per_atom_of_its_element": {"La 5d": 0.65, "La 4f": 0.058, "Ni 3d": 0.48, "Cu 3d": 0.12}}, "ground_state": {"method": "r²SCAN", "program": "our DFT code", "energy_above_hull_meV_per_atom": 25, "magnetic_order": "none"}, "notes_on_the_results": {"notes": ["Within 1.5 eV of the Fermi level the density of states, per eV and atom and averaged over about 0.1 eV, is highest (2.37) at −1.40 eV. It stays above half of that from −2.03 to −1.02 eV, which reaches beyond those 1.5 eV. Within 1.5 eV of the Fermi level it is lowest (0.46) at −0.05 eV."]}, "run_times": {"this_property": ["Our DFT code, r²SCAN single point with density of states (4 atoms, 10×10×10 k-mesh, 19×19×19 k-mesh for the density of states): 57 s on 4 vCPUs (AMD EPYC)."]}}